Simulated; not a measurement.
{"formula": "Si3N4", "space_group": "P31c", "property": "point defect", "of": {"defect": "Ga on Si's site", "site": ["Si", "6c", 0.0863, 0.8329, 0.2921]}, "method": {"name": "DD-RSH-CAM supercell at one k-point, with the atoms relaxed from where r²SCAN left them after a search in PBEsol, and corrected for its size, with r²SCAN's changes of energy in a larger supercell of 168 atoms", "program": "VASP 6.6.1, with our DFT code for the band gap and the permittivities, and pydefect 0.10.1 for the correction", "known_error": "Four deep acceptors' levels were 0.4 to 1.2 eV deeper than measured; those tests had no larger supercell and no relaxation in the hybrid. This method failed a later check on impurities of many sorts, though it would have passed without the cases in Ge. It missed 6 of 24 measured levels, and we allowed at most a fifth. With each missed one put at a band edge, it was off by 19% of the gap on average, and a guess of mid-gap by 28%. That leaves out 82 more, which it hadn't settled or hadn't been run for. Of the 17 in hosts other than Ge it missed 3, and was off by 14%, against that guess's 25%."}, "notes": ["The remaining notes are on the crystal's structure and ground state.", "The gap in r²SCAN is typically 20 to 30% too narrow, by our tests."], "caution": "Some of these results are doubtful; see the notes after them.", "structure": {"cell": {"a": 7.752, "c": 5.62}, "sites": [["Si", "6c", 0.082, 0.5125, 0], ["Si", "6c", 0.0863, 0.8329, 0.2921], ["N", "2a", 0, 0, 0.2927], ["N", "2b", "1/3", "2/3", 0.9444], ["N", "6c", 0.0034, 0.6852, 0.0386], ["N", "6c", 0.0455, 0.3902, 0.2727]], "relaxed_in": "r²SCAN", "starting_structure": "a calculated one from the Materials Project"}, "values": {"host_band_gap_eV": 7.29, "stable_charges": [1, 0, -1], "further_charges_may_be_stable": true, "transition_levels": [{"charges": "+1/0", "above_valence_band_eV": 0.59, "below_conduction_band_eV": 6.71}, {"charges": "0/-1", "above_valence_band_eV": 1.51, "below_conduction_band_eV": 5.78}], "capture_of_a_carrier": {"charge_before": 0, "captures": "electron", "zero_phonon_line_eV": 5.78, "relaxation_energy_eV": 0.99, "mean_phonon_energy_meV": 86, "huang_rhys_factor": 11.5, "classical_barrier_to_nonradiative_capture_eV": 5.79, "emission_peak_if_radiative_eV": 4.79, "emission_width_at_300_K_eV": 0.71}}, "ground_state": {"method": "r²SCAN", "program": "our DFT code", "energy_above_hull_meV_per_atom": 0, "magnetic_order": "none"}, "notes_on_the_results": {"notes": ["Charges from +1 to −1 were calculated, in a supercell of 84 atoms whose images lie 9.6 Å apart. There, at one mean-value k-point, away from Γ, VASP relaxed 35 defect structures with PBEsol, and then, with r²SCAN, the best at each charge that the defect held. A relaxation stops, often at its first step in the second functional, once it is predicted to gain under 4 meV more in the first or 8 meV in the second, and that gain is counted. One that runs out of steps may have up to 50 meV left. The size correction (after Kumagai and Oba) uses a static permittivity of 7.6 to 7.8 by axis. Each of two sites of Si had its own search through the charges. The numbers here are for the site Si2, on which the defect costs least in r²SCAN, to within 0.05 eV, at a charge of 0.", "VASP then relaxed the perfect cell and four of the defect's structures in DD-RSH-CAM, on the same lattice. The perfect cell's atoms moved by up to 0.02 Å, which gained 0.03 eV, and the defect's structures were given the same moves beforehand. The valence-band top is the perfect cell's highest level, moved by r²SCAN's step from its k-point to the true top. The gap of 7.29 eV is DD-RSH-CAM's by our DFT code on r²SCAN's structure, plus the 0.02 eV by which relaxing widened it at the cell's k-point. DD-RSH-CAM's share of exact exchange falls from 100% at short range to 25% at long range, which is the inverse of the crystal's electronic permittivity, and is half way between at 0.3 Å.", "With r²SCAN, VASP also relaxed the states that are stable or nearly so in a larger supercell, of 168 atoms whose images lie 13.4 Å apart, and corrected them likewise. That changed their energies by 0.00 eV at 0 and 0.00 eV at −1. DD-RSH-CAM wasn't run in that cell, and its energies at those charges are given the same changes.", "As the Fermi level rises through the gap, the defect's charge goes from +1 to 0, then −1. (+1/0) lies 0.59 eV above the valence-band top and 6.71 eV below the conduction-band bottom. (0/−1) lies 1.51 eV above the valence-band top and 5.78 eV below the conduction-band bottom.", "Counting from the valence-band top, the study from r²SCAN's energies, in HSE06's gap of 6.1 eV, has (0/−1) at 1.14 eV. That puts (0/−1) 4.99 eV below HSE06's conduction-band bottom. That study's energy at a charge of 0 isn't plain r²SCAN's, whose self-interaction tends to spread a carrier. The trapped hole's energy is taken from its orbital, as calculated in the same structure without that carrier.", "At a charge of −1, it has 4 N at 1.86 to 1.89 Å, where Si had 4 N at 1.73 Å. At a charge of 0, with one unpaired electron and 64% of the atoms' spin on one N, it has 4 N at 1.84 to 1.95 Å, where Si had 4 N at 1.73 Å. At a charge of +1, with two unpaired electrons and 68% of the atoms' spin on two N, it has 4 N at 1.82 to 1.96 Å, where Si had 4 N at 1.73 Å.", "The defect's own relaxation in DD-RSH-CAM gained 0.41 eV at +1, 0.13 eV at 0 and 0.01 eV at −1. With self-interaction taken out, the study in r²SCAN traps a hole 1.14 eV from the valence-band top, at a charge of 0. Methods can differ by half an eV or more on such a carrier, even on one structure.", "At a charge of 0 the defect can capture an electron from the conduction-band bottom, which frees 5.78 eV. The atoms then move, by 1.4 amu^½ Å in mass-weighted distance, and give 0.99 eV to phonons, so the emission peaks at 4.79 eV. Of that relaxation, 0.23 eV is the correction for the cell's size, mostly for the ions' polarisation beyond it. The motion and its forces are only those within the cell. By the forces that set off that motion, the phonons' mean energy is 86 meV, and so the Huang–Rhys factor is 12. That makes the band 0.69 eV wide at half its height in the cold, and 0.71 eV at 300 K. The two states' parabolas cross 5.8 eV up, which is the classical barrier to capture without light. Any error in DD-RSH-CAM's gap passes into these energies. Stiff modes rule the phonons' mean energy, so the Huang–Rhys factor is a lower bound. This hybrid's light wasn't checked against measurement.", "The levels on the other site are only for information, and are from r²SCAN's energies in the first supercell, counted from HSE06's valence-band top. On Si1 it costs 0.02 eV more in mid-gap, and has (0/−1) at 1.01 eV.", "No charge more negative than −1 was calculated, so any level at which this Ga takes electrons into its own s shell is missing. Each charge's spin was chosen at a k-point that splits degenerate levels, and in PBEsol unless another came close there, so a higher one may be the true one. Only the nearest neighbours are listed, so longer bonds may be left out. An element's sites are numbered in the order in which the structure lists them.", "No starting structure put a second hole into the first one's distortion, so a state with two may lie lower than any here, which would deepen its level or add one.", "In the study in r²SCAN, the last hole at a charge of +1 is bound hardly more deeply, if at all, than one that traps itself in the perfect crystal, which gains perhaps 0.29 eV with its self-interaction avoided. So it may belong or pass to the host, and that charge may not be stable.", "Another form of this crystal is 3 meV per atom lower, so this one may be unstable to a distortion that this supercell can't hold.", "The functionals r²SCAN, HSE06 and DD-RSH-CAM agree that this defect can turn negative (an acceptor level), but not on whether it can also turn positive (a donor level): in r²SCAN and HSE06 it is stable at a charge of 0 and −1; in DD-RSH-CAM at +1, 0 and −1. A level counts here however deep it is, and needn't dope the crystal. Further charges may be stable in each. The one level that can be compared is (0/−1): r²SCAN, HSE06 and DD-RSH-CAM put it 19%, 13% and 21% of the way up their gaps, and differ by 8% of the gap. These results aren't independent: each hybrid starts from r²SCAN's structures and spins and tries no other charge, and r²SCAN takes HSE06's band edges.", "Across a series of dopants on Si's site in this crystal, r²SCAN, HSE06 and DD-RSH-CAM mostly agree on the trend of the levels that all three give as values. Among 11 dopants, 38 pairs of those levels have the same charges and lie at least 5% of the gap apart in some functional, and all three put 37 of these pairs in the same order. That leaves out any level that one of them doesn't settle, on which they may agree less. On whether a dopant can turn positive, negative, both or neither anywhere in the gap, they agree for 6 of the 7 whose stable charges all three give."]}, "run_times": {"this_property": ["Our DFT code, r²SCAN DFPT permittivity and Born charges with their ground state (28 atoms, 36 k-points, further k-points of its own for the field's response): 18 s on 16 vCPUs (AMD EPYC).", "Our DFT code, RPA@r²SCAN dielectric matrix at one q-point with its ground state (28 atoms, 2 k-points, 1,220 empty bands, 150 eV screening cutoff): 26 s on 16 vCPUs (AMD EPYC).", "Our DFT code, DD-RSH-CAM single point (28 atoms, 24 k-points): 44 s on 16 vCPUs (AMD EPYC).", "Our DFT code, DD-RSH-CAM's screened stand-in single point with band energies (28 atoms, 24 k-points, bands at 1 k-point): 56 s on 16 vCPUs (AMD EPYC).", "Our DFT code, r²SCAN single point (28 atoms, 36 k-points): 8 s on 4 vCPUs (AMD EPYC).", "Our DFT code, HSE06 single point with band energies (28 atoms, 24 k-points, bands at 1 k-point): 51 s on 16 vCPUs (AMD EPYC).", "Our DFT code, r²SCAN single point with band energies (28 atoms, 80 k-points, bands at 4 k-points): 10 s on 4 vCPUs (AMD EPYC).", "Our DFT code, r²SCAN DFPT Γ-point phonons, permittivity and Born charges with their ground state (28 atoms, 36 k-points, further k-points of its own for the field's response): 52 s on 16 vCPUs (AMD EPYC).", "pydefect, finite-size charge corrections, 49 runs: 2 to 6 s each on 4 vCPUs (AMD EPYC), summing to 2.3 min.", "Its runs, timed or not, include those on the perfect crystal, and the semilocal search for the defect's structures."]}}